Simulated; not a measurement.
{"formula": "Ce2Pt7Si4", "space_group": "Pnma", "property": "orbital make-up of the electronic states", "method": {"name": "r²SCAN, with Löwdin's projections of the states", "program": "our DFT code", "known_error": "In our tests on 61 crystals, our DFT code and VASP agreed within 0.05 eV on a centre and 1 point on a share nine times in ten, but another choice of orbitals often changes a share by 10 to 60% of itself, and typically moves a centre by 0.1 eV, or by 0.3 for an early metal's d and 0.7 for a metal's p."}, "notes": ["Our DFT code projects the states on free atoms' orbitals, made orthogonal by Löwdin's method, and our own script averages over energy, so counts and shares are approximate.", "A shell's centre is the mean energy of the middle 80% of its filled states, over all its element's atoms, and its marks are the means around their 10% and 90% points. Its count includes its share of the bonds, so a formally empty shell has one too.", "Energies are from the Fermi level, and states are counted down to −12 eV, or −17 for Ce 5d and Si 3p. A shell may have gaps between its marks, so its centre is a mean and needn't be a level. Weight in a distant band can pull a mark far out, and the centre too.", "Densities of states are of both spins, and are converged to about 5%, except beside narrow peaks and in dips. Those at the Fermi level are averaged over about 0.1 eV, so beside a steep edge they take in its tail.", "The rest of the states lies in shells that aren't named, such as most elements' outer s, or in no orbital, as between the atoms. Most metals' empty p shells aren't projected on, so their neighbours' counts and shares take in part of that weight.", "The d shell of Ce is wide enough to take in part of the neighbours' states, so its weight in the filled states and at the Fermi level can be too high.", "These states are calculated without spin–orbit coupling, which would split Ce 4f and Pt 5d.", "The remaining notes are on the crystal's structure and ground state.", "r²SCAN leaves the 4f electron of trivalent Ce at the Fermi level, which can make an insulator a metal. A partly filled 4f shell has several states in r²SCAN, and a calculation can end in one that is up to 0.1 eV per atom above the lowest.", "r²SCAN can give a metal moments that are too large, or that the real one lacks, and can choose the wrong order."], "caution": "The crystal's structure or ground state is in some doubt; see the notes after the results.", "structure": {"cell": {"a": 19.7, "b": 4.045, "c": 11.272}, "sites": [["Ce", "4c", 0.0294, 0.25, 0.2445], ["Ce", "4c", 0.2186, 0.25, 0.0207], ["Pt", "4c", 0.0333, 0.25, 0.566], ["Pt", "4c", 0.0412, 0.25, 0.9485], ["Pt", "4c", 0.1577, 0.25, 0.4408], ["Pt", "4c", 0.2149, 0.25, 0.6965], ["Pt", "4c", 0.3521, 0.25, 0.7387], ["Pt", "4c", 0.3645, 0.25, 0.3689], ["Pt", "4c", 0.3714, 0.25, 0.1202], ["Si", "4c", 0.0955, 0.25, 0.7517], ["Si", "4c", 0.2451, 0.25, 0.2998], ["Si", "4c", 0.4136, 0.25, 0.9254], ["Si", "4c", 0.415, 0.25, 0.5591]], "relaxed_in": "r²SCAN", "starting_structure": "a calculated one from the Materials Project"}, "values": {"filled_shells": {"Ce 5d": {"electrons_per_atom": 2.2, "centre_eV": -3.24, "lower_mark_eV": -7.9, "upper_mark_eV": -0.6}, "Ce 4f": {"electrons_per_atom": 1.2, "centre_eV": -0.42, "lower_mark_eV": -2.7, "upper_mark_eV": 0.0}, "Pt 5d": {"electrons_per_atom": 8.9, "centre_eV": -4.08, "lower_mark_eV": -6.4, "upper_mark_eV": -1.9}, "Si 3p": {"electrons_per_atom": 2.8, "centre_eV": -4.46, "lower_mark_eV": -7.2, "upper_mark_eV": -0.8}}, "states_at_the_fermi_level_per_eV_per_atom": 0.55, "mean_states_per_eV_per_atom_in_ranges_from_the_fermi_level": {"−1.5 to 0 eV": 0.53, "−0.3 to 0 eV": 0.65, "0 to 0.3 eV": 0.34, "0 to 1.5 eV": 1.11}, "shares_at_the_fermi_level_percent": {"Ce 4f": 51, "Pt 5d": 17, "Si 3p": 14, "Ce 5d": 10, "the rest": 8}, "states_at_the_fermi_level_per_eV_per_atom_of_its_element": {"Ce 5d": 0.36, "Ce 4f": 1.81, "Pt 5d": 0.18, "Si 3p": 0.25}}, "ground_state": {"method": "r²SCAN", "program": "our DFT code", "energy_above_hull_meV_per_atom": 16, "magnetic_order": "antiferromagnetic", "kind_of_order_is_decided_in_this_method": false}, "notes_on_the_results": {"notes": ["Within 1.5 eV of the Fermi level the density of states, per eV and atom and averaged over about 0.1 eV, is highest (3.15) at the upper end of that range. Within 1.5 eV of the Fermi level it is lowest (0.32) at +0.20 eV.", "The remaining notes are on the crystal's structure and ground state.", "The magnetic order is undecided, since the lowest states are too close to rank with confidence."]}, "run_times": {"this_property": ["Our DFT code, r²SCAN single point with density of states, with its SCF unconverged (52 atoms, 108 k-points, 384-point k-mesh for the density of states, spin-polarised): 1.7 h on 16 vCPUs (Intel Xeon).", "Our DFT code, r²SCAN single point with density of states (52 atoms, 108 k-points, 384-point k-mesh for the density of states, spin-polarised): 2.5 h on 32 vCPUs (Intel Xeon).", "Our DFT code, r²SCAN single point with density of states (52 atoms, 195 k-points, 384-point k-mesh for the density of states, spin-polarised): 4.1 h on 16 vCPUs (Intel Xeon).", "Together these used 173 vCPU-hours."]}}